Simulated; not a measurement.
{"formula": "Hg3OsF6", "space_group": "C2/m", "property": "band gap", "method": {"name": "HSE06, without phonons or spin–orbit coupling", "program": "dft", "known_error": "In our tests HSE06 left no gap in two magnets that are measured to have one of about 1 eV or more."}, "notes": ["The calculation keeps the crystal's symmetry, so it could miss a gap that needs orbitals or charges to order, or atoms to pair.", "Spin–orbit coupling, which is left out, can open a gap in a partly filled 4d or 5d shell.", "The remaining notes are on the crystal's structure and ground state.", "Without a U, r²SCAN+rVV10 can turn an insulating oxide or halide with moments into a metal.", "The magnetic orders were compared without spin–orbit coupling, which is strong on Os, and can change which is lowest.", "r²SCAN+rVV10 can give a metal moments that are too large, or that the real one lacks, and can choose the wrong order."], "caution": "The crystal's structure or ground state is in some doubt; see the notes after the results.", "values": {"band_gap_eV": 0.0}, "structure": {"cell": {"a": 5.072, "b": 8.645, "c": 7.373, "beta": 93.36}, "sites": [["Hg", "2a", 0, 0, 0], ["Hg", "4g", 0, 0.3333, 0], ["Os", "2c", 0, 0, 0.5], ["F", "4i", 0.2887, 0, 0.3488], ["F", "8j", 0.1617, 0.1524, 0.6533]], "relaxed_in": "r²SCAN+rVV10", "starting_structure": "a calculated one from the Alexandria database"}, "ground_state": {"method": "r²SCAN+rVV10", "program": "dft", "energy_above_hull_meV_per_atom": 26, "band_gap_eV": 0.0, "band_gap_with_spin_orbit_eV": 0.0, "magnetic_order": "antiferromagnetic", "kind_of_order_is_decided_in_this_method": false}, "notes_on_the_results": {"notes": ["The remaining notes are on the crystal's structure and ground state.", "The crystal's relaxation began in space group P-31m with 10 atoms in the primitive cell, and didn't keep that symmetry.", "The magnetic order is undecided, since the lowest states are too close to rank with confidence."]}, "run_times": {"this_property": ["HSE06 single point with band energies (20 atoms, 48 k-points, bands at 10 k-points, spin-polarised): 1.8 min on 16 vCPUs (Intel Xeon).", "HSE06 single point with band energies (20 atoms, 48 k-points, bands at 10 k-points, spin-polarised): 79 s on 32 vCPUs (Intel Xeon).", "PBEsol+U single point, 6 runs (20 atoms, 9 k-points, spin-polarised): 14 to 19 s each on 4 vCPUs (Intel Xeon), summing to 96 s.", "PBEsol+U search for the lowest filling of the orbitals (20 atoms, 9 k-points, spin-polarised, light settings): 45 s on 4 vCPUs (Intel Xeon).", "Together these used 81 vCPU-minutes."]}}